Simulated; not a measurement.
{"film": "amorphous InGaZnO₄ (cooled at 270 K/ps)", "defect": "one added H", "method": "Plane-wave PAW DFT in VASP 6.6.1, with the potentials In_d, Ga_d_GW, Zn, O and H, at 450 eV, in a periodic amorphous cell of about 72 metal atoms, made self-consistent at the one k-point (¼, ¼, ¼). Each run begins with a rough one in PBEsol, which in a charged cell gives a BRMIX warning, as it starts from neutral atoms. Every run is a single point at a structure that r²SCAN relaxed in our DFT code, in a cell that a learned potential had quenched. A defect's structure is a minimum from a search about one site. It needn't be the lowest there, nor its charge the stable one. The cell has one defect for about 100 O, and a uniform background cancels any charge. Its O are matched to the perfect film's by the least movement, which also names any vacant site, and a distance from the defect is from the nearest of that site and its H. r²SCAN and LAK are meta-GGAs, and HSE06 is a screened hybrid. A quadrupole coupling, as NMR sees it, is C_Q = eQV_zz/h, where V_zz is the largest principal value in size of the electric field gradient at the nucleus, with the atoms at rest and no spin. η is that tensor's asymmetry, from 0 to 1, and near 1 the sign of C_Q means little. Q is 2.85783 for ²H, −25.58 for ¹⁷O, 772 for ¹¹⁵In, 107 for ⁷¹Ga and 122 for ⁶⁷Zn, in mb (Pyykkö, Mol. Phys. 116, 1328, 2018), the last good to 8%. The cores are frozen, so their polarisation is left out. The atoms described are any H, any hydroxyl's O, the nearest metal to any H on metal and, where electrons are trapped, the nearby metal or pair of metals whose spheres gain most s electrons in r²SCAN. Beside an H, those must also match the metals that hold the electrons in our DFT code. If that leaves no O or no metal, the most changed one is added, which is that within 4 Å whose 1s level the defect moves most, up or down. In, Ga and Zn count as bonded to O within 2.65, 2.35 and 2.5 Å, and to H within 2.45, 2.2 and 2.25, and H to O within 1.3.", "film's_making": "The film is modelled by 8 cubic, periodic and stoichiometric cells of 168 atoms, with no surface and no hydrogen of their own. A learned potential cooled each from a melt, at 270 K/ps from 1,900 to 700 K, at no pressure. r²SCAN relaxed the cells to zero pressure, though a cube keeps a shear stress of about 1 GPa, and aged them: it put a vacancy (neutral, and +2) or a proton at each O, or a hydride beside each metal atom, relaxed, undid that and relaxed again, and kept any form that was over 0.04 eV lower with no O–O or metal–metal bond. A wider search can still find lower ones. A sputtered or ALD film isn't made so, and its structure may differ.", "known_errors": "Against PySCF's r²SCAN with all electrons in 11 small molecules, the gradients at In, Ga and Zn were on average 10 to 12% too small with the usual potentials, and 2 to 4% with semicore ones, which free the next s and p shells. With either they were about 4% too small at O, and 3% too large at H. In four cells of amorphous InGaZnO₄, semicore potentials raised In's by 10%, Ga's by 9% and Zn's by 4%. No value here is corrected for that. In five defects' cells with the usual potentials, a cutoff of 600 eV or four k-points moved an element's in r²SCAN by under 1% on average. No larger cell was tried, and no second code has repeated a film.", "lab_check": "Against seven measured couplings of Zn, Ga and O in crystalline oxides and hydroxides, r²SCAN's median miss was 20%, which misses our bar of 15%, LAK's 20% and HSE06's 18%. r²SCAN's were 20 to 26% too small at three Ga, 43% at the one Zn, and up to 17% too large at three O. With semicore potentials, which we tried afterwards, its median miss was 18%. We found none at In or H, or in a film.", "series": "Quadrupole couplings: added H atoms in amorphous InGaZnO₄ (cooled at 270 K/ps)", "cell": {"name": "cell 8, site 81", "atoms_with_no_defect": "In24 Ga24 Zn24 O96", "side_Å": 12.96, "film's_density_g/cm³": 5.75}, "charge": "−1", "hydrogen_is": "H on metal", "atoms_within_4_Å_of_the_defect_or_described_below,_by_their_numbers_in_this_cell,_xyz_in_Å": "H 168: 0.00 0.00 0.00; In 13: 1.43 0.80 -0.85; In 15: -1.33 -1.21 -0.72; O 120: -2.32 0.17 0.85; In 14: -0.94 1.71 1.68; O 82: 1.06 2.28 0.66; O 167: 0.04 -2.69 0.31; O 118: 0.92 -0.34 -2.53; O 97: 2.58 -0.86 0.24; O 92: -2.02 0.30 -1.97; O 93: -0.31 0.29 3.02; Zn 66: 1.67 -2.37 1.31; O 81: 0.70 2.36 -2.23; O 149: -1.78 2.93 0.13; In 10: -3.21 1.53 -0.67; In 11: -0.67 0.96 -3.45; O 121: -0.78 -2.68 -2.36; O 131: -2.81 -2.51 0.06; In 1: 0.03 3.73 -0.81; Ga 29: 0.43 -3.62 -1.30; In 17: 3.71 0.68 1.22; O 113: 3.58 1.52 -0.85", "about_this_form": ["This form came from a search for H on metal, which usually isn't the lowest at this charge: in r²SCAN a hydroxyl beside a metal–metal bond is often lower."], "nuclei": [{"nucleus": "²H of atom 168", "is": "an H on metal", "neighbours_(and_how_many_O_each_metal_has)": "In at 1.85 Å (5 O), In at 1.93 Å (5 O); nearest O at 2.48 and 2.60 Å", "C_Q_MHz": {"r²SCAN": 0.055, "LAK": 0.057, "HSE06": 0.057}, "η": {"r²SCAN": 0.4, "LAK": 0.4, "HSE06": 0.41}}, {"nucleus": "¹⁷O of atom 118", "is": "the most changed O within 4 Å", "neighbours_(and_how_many_O_each_metal_has)": "Ga at 1.82 Å (4 O), In at 2.10 Å (5 O), In at 2.25 Å (6 O)", "from_the_defect_Å": 2.72, "in_the_perfect_film": "Ga at 1.84 Å (4 O), In at 2.05 Å (5 O), In at 2.26 Å (6 O)", "moved_from_there_Å": 0.04, "in_the_perfect_film_in_r²SCAN": {"C_Q_MHz": 4.12, "η": 0.69}, "C_Q_MHz": {"r²SCAN": 3.93, "LAK": 3.7, "HSE06": 4.08}, "η": {"r²SCAN": 0.34, "LAK": 0.34, "HSE06": 0.35}}, {"nucleus": "¹¹⁵In of atom 13", "is": "the nearest metal to an H on metal", "neighbours": "O at 2.10, 2.15, 2.21, 2.26 and 2.29 Å; H at 1.85 Å; nearest metal In at 3.07 Å", "from_the_defect_Å": 1.85, "in_the_perfect_film": "O at 2.03, 2.05, 2.20, 2.20 and 2.24 Å; nearest metal In at 3.08 Å", "moved_from_there_Å": 0.21, "in_the_perfect_film_in_r²SCAN": {"C_Q_MHz": -305, "η": 0.81}, "C_Q_MHz": {"r²SCAN": 161, "LAK": 160, "HSE06": 168}, "η": {"r²SCAN": 0.76, "LAK": 0.73, "HSE06": 0.8}}], "other_atoms_within_4_Å": {"columns": "the atom (and its neighbours), its distance from the defect in Å, C_Q in MHz in the perfect film in r²SCAN, the same here in r²SCAN, LAK and HSE06, and η here in r²SCAN", "rows": ["In 15 (5 O and 1 H, was 5 O) 1.93 -277 -199 -196 -210 0.44", "O 120 (In4) 2.48 -1.99 -2.50 -2.35 -2.68 0.95", "In 14 (5 O) 2.57 272 -251 -249 -262 0.68", "O 82 (In4, was In3) 2.60 -3.44 1.57 1.43 1.68 0.52", "O 167 (In2GaZn, was InGaZn) 2.70 4.46 1.80 1.72 1.81 0.97", "O 97 (In3Zn) 2.73 -2.42 -2.76 -2.60 -2.95 0.84", "O 92 (In3) 2.84 4.27 4.33 3.92 4.61 0.28", "O 93 (InGaZn) 3.05 4.33 4.63 4.29 4.86 0.85", "Zn 66 (4 O) 3.18 25.5 22.5 23.0 23.0 0.95", "O 81 (In3Ga) 3.32 -2.69 -2.65 -2.50 -2.75 0.56", "O 149 (In4) 3.43 -1.67 -1.40 -1.39 -1.42 0.71", "In 10 (6 O) 3.61 -87 -93 -92 -99 0.82", "In 11 (6 O) 3.64 -135 -118 -117 -126 0.68", "O 121 (InGa2) 3.65 5.32 5.37 5.14 5.49 0.60", "O 131 (In4) 3.77 -1.54 -1.20 -1.11 -1.31 0.68", "In 1 (6 O) 3.82 -180 -183 -182 -194 0.56", "Ga 29 (4 O) 3.86 14.1 -14.3 -14.4 -14.8 0.95", "In 17 (5 O) 3.96 235 233 230 245 0.65", "O 113 (In2GaZn) 3.98 -3.17 -3.37 -3.26 -3.51 0.76"]}, "run_times": ["r²SCAN ground state, with core levels and field gradients, in VASP, 2 runs (168 to 169 atoms): 765 to 965 s each on 16 vCPUs (AMD EPYC, Intel Xeon).", "LAK ground state, with core levels and field gradients, in VASP (169 atoms): 559 s on 16 vCPUs (AMD EPYC).", "HSE06 ground state, with core levels and field gradients, in VASP (169 atoms): 4,536 s on 16 vCPUs (Intel Xeon)."]}